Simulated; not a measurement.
{"formula": "Ba4PoSe3", "space_group": "Pmmm", "property": "refractive index and optical absorption", "method": {"name": "r²SCAN+rVV10 by independent particles, moved to HSE06's gap, without excitons, local fields, phonons or spin–orbit coupling", "program": "dft", "known_error": "In our tests on 54 crystals with direct gaps over 1.2 eV, it missed the refractive index measured below the gap by 3% on average, while Abbe numbers were about a quarter too high, and absorption near the edge was often only half the measured."}, "notes": ["If p, d or f levels of Po form a band edge, spin–orbit coupling mixes them, which can brighten a weak or forbidden transition, though not one that parity forbids, and can shrink the spread between polarisations.", "The onsets share the error of HSE06's gap. We have no test against measurement on compounds of Po or At, and in our tests on 56 of Tl, Pb or Bi, HSE06 without spin–orbit coupling missed the measured gap by 0.5 eV on average, and was usually too wide.", "The remaining notes are on the crystal's structure and ground state.", "Nearly all the compounds of Po from which the hull is built are copies of like elements' compounds, so a missing competing phase is likelier than usual.", "Without spin–orbit coupling, the gap in r²SCAN+rVV10 of a compound of Pb, Bi or Po can be far wider than the real one, as it is in PbTe and Bi₂Te₃.", "With spin–orbit coupling a gap in r²SCAN+rVV10 is usually too narrow, so it needn't be nearer the real one than the gap without."], "caution": "Some of these results are doubtful; see the notes after them.", "values": {"refractive_index_at_long_wavelengths": 2.28, "electronic_permittivity": 5.18, "refractive_index_at_589_nm": 2.46, "refractive_index_at_589_nm_by_polarisation": {"along a": 2.48, "along b": 2.45, "along c": 2.46}, "birefringence_at_long_wavelengths": 0.005, "birefringence_at_589_nm": 0.026, "abbe_number": null, "onset_of_direct_absorption_at_1_per_μm_eV": 2.54, "onset_above_band_gap_eV": 0.22, "onset_of_direct_absorption_at_10_per_μm_eV": 3.0, "direct_absorption_at_589_nm_per_μm": 0, "efficiency_of_an_ideal_solar_cell_0.5_μm_thick_by_direct_absorption_percent": 11.4}, "structure": {"cell": {"a": 4.756, "b": 6.772, "c": 9.557}, "sites": [["Ba", "1a", 0, 0, 0], ["Ba", "1c", 0, 0, 0.5], ["Ba", "2t", 0.5, 0.5, 0.2664], ["Po", "1e", 0, 0.5, 0], ["Se", "1g", 0, 0.5, 0.5], ["Se", "2s", 0.5, 0, 0.2541]], "relaxed_in": "r²SCAN+rVV10", "starting_structure": "a guess, made by putting other elements into another crystal's structure, with its cell estimated from like compounds, by learned potentials and a fit to DFT's volumes"}, "ground_state": {"method": "r²SCAN+rVV10", "program": "dft", "energy_above_hull_meV_per_atom": 32, "magnetic_order": "none"}, "notes_on_the_results": {"notes": ["Every transition is moved up by 0.40 eV, which makes the least direct gap 2.33 eV, as in HSE06. That is also its band gap, to within 0.02 eV.", "The transition across r²SCAN+rVV10's least direct gap, at Γ, is weak: its Kane energy 2|p|²/m is 0.45 eV, as a mean over polarisations (1.3 along a, 0.00 along b and 0.00 along c). The first transition at that point whose mean Kane energy is 1 eV or more lies 0.49 eV higher.", "Some polarisation reaches 1 per μm at 2.42 eV, and at 2.79 eV all of them do, a spread of 0.37 eV. By axis, it is first reached at 2.42 eV along a, 2.79 eV along b and 2.56 eV along c.", "Up to 9 eV, the mean ε₂, smoothed by 0.1 eV, has a peak of 7.8 at 6.2 eV.", "The mean index rises by 0.2293 from 656 to 486 nm, for an Abbe number of 6.4, which doesn't count, since the crystal absorbs at or near those wavelengths.", "Sunlight (AM1.5G) offers 8.6 mA/cm² above the band gap of 2.32 eV, of which a film 500 nm thick on a mirror, with no reflection at its front, absorbs 6.2. With only the radiative loss of a perfect absorber with that gap, a film's efficiency would be 11.4%.", "Spin–orbit coupling, which is left out, narrows the least direct gap by 0.54 eV, and may move the onsets by as much. The absorption at 589 nm could then be much stronger. A solar cell's efficiency could be far from this one."]}, "run_times": {"this_property": ["HSE06 single point with band energies (8 atoms, 32 k-points, bands at 1 k-point): 11 s on 16 vCPUs (AMD EPYC).", "r²SCAN+rVV10 single point with independent-particle optics, 2 runs (8 atoms, 48 k-points): 43 s (1 k-point for the optics, 38 empty bands) and 12 min (72 empty bands, k·p interpolation between the k-points) on 4 vCPUs (Intel Xeon).", "Together these used 54 vCPU-minutes."]}}